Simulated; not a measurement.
{"formula": "CaAg5", "space_group": "F-43m", "property": "Bader charges", "method": {"name": "r²SCAN, with Bader's analysis of the density", "program": "our DFT code", "known_error": "In our tests on over 100 crystals, our DFT code's and VASP's mean charges of an element differed by 0.01 e in the median, and by about 0.3 e at most, in perchlorates, where our DFT code's match a calculation with all the electrons."}, "notes": ["A Bader charge is not an oxidation state: in a salt it's usually smaller, and in an alloy it also counts how the atoms share the space.", "Our own script averages the atoms' charges, and gives any maximum of the density on a bond between two like atoms of a non-metal or metalloid to those atoms.", "Electrons between the atoms, as in an electride, count as an atom's unless the density has a maximum there."], "structure": {"cell": {"a": 7.818}, "sites": [["Ca", "4a", 0, 0, 0], ["Ag", "4c", 0.25, 0.25, 0.25], ["Ag", "16e", 0.6246, 0.6246, 0.6246]], "relaxed_in": "r²SCAN", "starting_structure": "a calculated one from the Open Quantum Materials Database"}, "values": {"mean_charges_e": {"Ca": 1.43, "Ag": -0.29}, "mean_basin_volumes_Å3": {"Ca": 14.1, "Ag": 21.1}}, "ground_state": {"method": "r²SCAN", "program": "our DFT code", "energy_above_hull_meV_per_atom": 12, "magnetic_order": "none"}, "run_times": {"this_property": ["Our DFT code, r²SCAN single point with Bader charges (6 atoms, 9×9×9 k-mesh): 13 s on 4 vCPUs (AMD EPYC)."]}}